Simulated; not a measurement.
{"formula": "KSb4F13", "space_group": "I-4", "property": "surface energy and band edges", "of": {"face": "(1 1 0)", "terminations": ["half a plane of K, with F at 0.53 Å beneath it as cut", "half a plane of K, with F at 0.53 Å beneath it as cut"]}, "method": {"name": "r²SCAN on a slab, with HSE06 for the band edges that are marked so", "program": "dft", "known_error": "In our tests on ten faces, ionisation energies were on average 0.4 eV off in HSE06 and 0.8 in r²SCAN, and up to 1.1 and 1.7 too low (MgO), and seven faces' affinities 0.3 and 0.4 eV off on average, and up to 0.9 and 1.2; the surface energy is untested."}, "notes": ["The cut leaves half of one plane on each side, and a face that ends in a whole plane can have very different values.", "The slab's two sides end in the same planes, but their atoms may lie differently, so its energy and stress are their means, and any pair of numbers has one for each.", "The slab is bare and stoichiometric. A learned potential (PET-OMat) chose its cut and starting positions, from which r²SCAN relaxed it, with its middle held. A reconstruction may have been missed.", "The values leave out spin–orbit coupling.", "The remaining notes are on the crystal's structure and ground state.", "The gap of a halide in r²SCAN is typically 25 to 35% too narrow, by our tests."], "values": {"mean_surface_energy_J_per_m2": 0.22, "ionisation_energy_eV": [7.6, 7.56], "electron_affinity_eV": [2.31, 2.27], "ionisation_energy_hse06_eV": [8.18, 8.14], "electron_affinity_hse06_eV": [2.07, 2.03], "mean_tensile_surface_stress_averaged_over_directions_N_per_m": -0.2, "outer_atoms_move_out_from_slab_middle_A": [{"K": -0.75}, {"K": -0.63}]}, "structure": {"cell": {"a": 9.551, "c": 6.371}, "sites": [["K", "2a", 0, 0, 0], ["Sb", "8g", 0.0241, 0.2979, 0.497], ["F", "2c", 0, 0.5, 0.25], ["F", "8g", 0.0709, 0.8501, 0.6633], ["F", "8g", 0.0846, 0.3675, 0.9032], ["F", "8g", 0.0959, 0.7701, 0.2713]], "relaxed_in": "r²SCAN", "starting_structure": "a calculated one from the Materials Project", "slab": {"atoms": 108, "thickness_A": 20.3, "surface_cell": {"a": 7.47, "b": 11.7, "gamma": 80.0}}}, "ground_state": {"method": "r²SCAN", "program": "dft", "energy_above_hull_meV_per_atom": 0, "magnetic_order": "none"}, "notes_on_the_results": {"notes": ["The cut breaks 9.3 K–F (2.67 to 2.94 Å) bonds per nm², besides 4.6 Sb–F (2.68 Å) contacts, for the two new faces together.", "Another cut of this face gives 0.23 J/m²."]}, "run_times": {"this_property": ["The learned potential PET-OMat, first guess at the structure, which DFT may not use (18 atoms): 9 s on 4 vCPUs (Intel Xeon).", "The learned potential PET-OMat, screening and relaxations of candidate slabs, 4 runs (at most 128 atoms): from 2.9 min (1 face) to 10 min (14 faces) on 16 vCPUs, summing to 21 min.", "r²SCAN single point, 21 runs: from 10 s (36 atoms, 24 k-points) to 22 min (180 atoms, 20 k-points, cell with vacuum) on 16 vCPUs, summing to 41 min.", "r²SCAN single point, 4 runs: from 28 s (18 atoms, 42 k-points) to 78 s (72 atoms, 2 k-points, cell with vacuum) on 4 vCPUs (Intel Xeon), summing to 3.1 min.", "r²SCAN relaxation in a fixed cell, 8 runs (6 k-points, cell with vacuum): from 30 s (54 atoms, 8 steps) to 3.8 min (108 atoms, 7 steps) on 16 vCPUs, summing to 11 min.", "r²SCAN single point with band energies, 4 runs (cell with vacuum): from 2.1 min (90 atoms, 12 k-points, bands at 14 k-points) to 5.0 min (108 atoms, 8 k-points, bands at 14 k-points) on 16 vCPUs (Intel Xeon), summing to 15 min.", "r²SCAN single point with band energies, 2 runs (18 atoms, bands at 1 k-point): 12 s (3×3×3 k-mesh) and 15 s (45 k-points) on 4 vCPUs (Intel Xeon).", "HSE06 single point with band energies (18 atoms, 3×3×3 k-mesh, bands at 2 k-points): 32 s on 16 vCPUs (AMD EPYC).", "HSE06 single point, 4 runs (cell with vacuum): from 42 s (54 atoms, 4 k-points) to 98 s (72 atoms, 2 k-points) on 16 vCPUs, summing to 4.6 min.", "Together these used 25 vCPU-hours.", "These runs were for 8 cuts of its faces together."]}}